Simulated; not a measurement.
{"formula": "CrPdAu2", "space_group": "Fm-3m", "property": "magnetic ground state among collinear orders", "method": {"name": "r²SCAN", "program": "dft", "known_error": "On metals of V to Ni other than oxides and halides in our tests, it told rightly whether a magnet has a net moment or is an antiferromagnet in 82 of 96, made strong magnets' net moments 14% too large on average, and gave moments to 13 of 22 that have no magnetic order. Its competing phases and elements may have used any of our builds. Put on one zero, their energies agreed within 0.13 meV per atom in nine of ten, but about one magnetic run in fifty ended in another state."}, "notes": ["The moments are spins alone, and a site's is that within a sphere whose radius is about 0.4 of its atom's shortest bond.", "The values with spin–orbit coupling rest on a further run, with no atom moved and the spins started along c. All the others leave it out.", "r²SCAN puts the magnetic metals Cr, Fe and Co too low in energy beside many of their compounds, so one that has been made can seem unstable, most of all where that element is among its competing phases.", "Plain r²SCAN's moments in the antiferromagnetic metals that we tested were about right where the measured ones are large, but 1 to 2 μB too high where those are about 2 μB or less. Plain r²SCAN also gives moments, small or large, to many metals that have no magnetic order."], "caution": "Some of these results are doubtful; see the notes after them.", "structure": {"cell": {"a": 6.419}, "sites": [["Cr", "4a", 0, 0, 0], ["Pd", "4b", 0.5, 0.5, 0.5], ["Au", "8c", 0.25, 0.25, 0.25]], "relaxed_in": "r²SCAN", "starting_structure": "a calculated one from the Open Quantum Materials Database"}, "values": {"magnetic_order": "antiferromagnetic", "kind_of_order_is_decided_in_this_method": true, "net_moment_μB_per_formula_unit": 0.0, "site_moments_μB": {"Cr": [3.73, -3.73], "Pd": [0.13, -0.13]}, "with_spin_orbit": {"sizes_of_spin_moments_μB": {"Cr": 3.71}}, "without_it_on_the_same_k_points": {"sizes_of_spin_moments_μB": {"Cr": 3.73}}, "list_of_orders": [{"order": "the ground state's order (spins opposed in 2/3 of the Cr–Cr pairs at 4.54 Å and none at 6.42 Å)", "energy_meV_per_magnetic_atom": -105}, {"order": "spins opposed in 2/3 of the Cr–Cr pairs at 4.54 Å and 1/3 at 6.42 Å", "energy_meV_per_magnetic_atom": -95}, {"order": "spins opposed in half of the Cr–Cr pairs at 4.54 Å and all at 6.42 Å", "energy_meV_per_magnetic_atom": -72}, {"order": "parallel spins", "energy_meV_per_magnetic_atom": 0}]}, "ground_state": {"method": "r²SCAN", "program": "dft", "energy_above_hull_meV_per_atom": 34}, "notes_on_the_results": {"notes": ["By their coarse meshes of k-points, the list's energies can be several meV off.", "Spins are opposed in 2/3 of the Cr–Cr pairs at 4.54 Å and in none at 6.42 Å. The spins form alternating (100) layers, 3.2 Å apart.", "This is the lowest state found from four collinear starts. The list's distances and energies, per Cr, are from rougher runs with fewer k-points, on the structure relaxed from parallel spins. With the full k-points, and relaxed only where that promised a gain, this state lies 113 meV per Cr below parallel spins. Relaxing this order promised next to no gain, so its structure is the one to which the parallel start relaxed."]}}